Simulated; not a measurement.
{"formula": "Sr2Pt2Sb", "space_group": "Immm", "property": "relaxed structure and formation energy", "method": {"name": "r²SCAN+rVV10", "program": "our DFT code"}, "notes": ["A learned potential took the relaxation's first steps, and DFT finished it. No distortion of lower symmetry was looked for, except any that an order of spins or orbitals brings, so the crystal may be unstable against one.", "The values with spin–orbit coupling rest on a further run, with no atom moved. All the others leave it out. In our tests on six compounds, our DFT code and VASP differed by 0.01 eV per atom on average in the coupling's effect on the formation energy.", "The hull is built from a list of measured and predicted phases of these elements, in the same method. Most of those were relaxed by a learned potential and then loosely by DFT, which in a few left the potential's cell as it was.", "In our tests the cohesive energies of 22 transition metals missed by 0.4 eV per atom on average, and a compound carries its elements' errors in proportion.", "The states at the Fermi level are averaged over about 0.1 eV.", "The formation energy is relative to fcc Sr (ferromagnetic in r²SCAN+rVV10, unlike the real metal; the moments lower that metal by about 8 meV per Sr atom), fcc Pt and rhombohedral Sb.", "Our list of phases has no other structure of this formula, so none was compared."], "structure": {"cell": {"a": 4.611, "b": 5.779, "c": 9.182}, "sites": [["Sr", "4i", 0, 0, 0.3002], ["Pt", "4g", 0, 0.2663, 0], ["Sb", "2b", 0, 0.5, 0.5]], "relaxed_in": "r²SCAN+rVV10", "before_relaxation": {"source": "a calculated one from the Alexandria database", "space_group": "Immm", "cell": {"a": 4.656, "b": 5.842, "c": 9.319}, "sites": [["Sr", "4i", 0, 0, 0.3017], ["Pt", "4g", 0, 0.2659, 0], ["Sb", "2b", 0, 0.5, 0.5]]}}, "values": {"formation_energy_eV_per_atom": -1.013, "energy_above_hull_meV_per_atom": 41, "cohesive_energy_eV_per_atom": 4.8, "band_gap_eV": 0.0, "states_at_fermi_level_per_eV_per_atom": 0.18, "unenhanced_sommerfeld_coefficient_mJ_per_K2_per_mol_of_atoms": 0.41, "density_g_per_cm3": 9.33, "volume_Å3_per_atom": 24.47, "magnetic_order": "none", "formation_energy_with_spin_orbit_eV_per_atom": -0.973, "band_gap_with_spin_orbit_eV": 0.0, "states_at_fermi_level_with_spin_orbit_per_eV_per_atom": 0.18, "dimensions_of_bonding": 3, "is_polar": false, "nearest_neighbours_Å": {"Pt–Pt": 2.7, "Pt–Sb": 2.77, "Sr–Pt": 3.16}, "neighbours": {"Sr": "6 Pt (2 at 3.16 and 4 at 3.24 Å), 4 Sb (2 at 3.42 and 2 at 3.59 Å) and 5 Sr (1 at 3.67 and 4 at 3.81 Å)", "Pt": "2 Pt at 2.70 and 3.08 Å, 2 Sb at 2.77 Å and 6 Sr (2 at 3.16 and 4 at 3.24 Å)", "Sb": "4 Pt at 2.77 Å and 8 Sr (4 at 3.42 and 4 at 3.59 Å) [icosahedron]"}, "lowest_mixture_of_other_formulas": [{"formula": "SrPt2", "space_group": "Fd-3m", "share_of_atoms": 0.48, "formation_energy_eV_per_atom": -0.928, "structure_is_from": "the Materials Project"}, {"formula": "Sr4Sb3", "space_group": "Pbam", "share_of_atoms": 0.28, "formation_energy_eV_per_atom": -1.261, "structure_is_from": "OQMD"}, {"formula": "SrPtSb", "space_group": "I4_1md", "share_of_atoms": 0.24, "formation_energy_eV_per_atom": -1.065, "structure_is_from": "Alexandria"}], "energy_above_that_mixture_meV_per_atom": 41}, "notes_on_the_results": {"notes": ["The relaxed crystal is itself among the listed phases, one from Alexandria.", "No lower state came from starting with parallel spins."], "on_the_method": {"known_error": "On compounds with a large volume per atom in our tests, it missed measured formation enthalpies by 0.06 eV per atom and volumes by 1.7% on average. Its competing phases and elements may have used any of our builds. Put on one zero, their energies agreed within 0.13 meV per atom in nine of ten, but about one magnetic run in fifty ended in another state."}}, "run_times": {"relaxation_and_ground_state": ["The learned potential PET-MAD, first guess at the structure, which DFT may not use (5 atoms): 13 s on 4 vCPUs (Intel Xeon).", "Our DFT code, r²SCAN+rVV10 single point, 5 runs (5 atoms): from 4 s (72 k-points, spin-polarised) to 11 s (784 k-points) on 4 vCPUs, summing to 40 s.", "Our DFT code, r²SCAN+rVV10 relaxation (5 atoms, 300 k-points, 6 steps): 13 s on 4 vCPUs (Intel Xeon 6975P-C).", "Our DFT code, r²SCAN+rVV10 single point with band energies (5 atoms, 432 k-points, bands at 322 k-points): 25 s on 4 vCPUs (AMD EPYC).", "Our DFT code, r²SCAN+rVV10 single point with density of states (5 atoms, 245 k-points, 1,960-point k-mesh for the density of states): 11 s on 4 vCPUs (Intel Xeon 6975P-C).", "Our DFT code, r²SCAN+rVV10+SOC single point with density of states (5 atoms, 245 k-points, 1,960-point k-mesh for the density of states): 58 s on 4 vCPUs (Intel Xeon 6975P-C).", "Together these used 11 vCPU-minutes."]}}